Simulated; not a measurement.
{"formula": "GeSe", "space_group": "Pnma", "property": "a calculation that gave no result", "of": {"calculation": "a search for hops corrected by DFT", "settings": {"ion": "Ge", "by": "interstitial", "directions": 1}}, "method": {"name": "a search for hops corrected by DFT, for the crystal as relaxed in r²SCAN+rVV10", "program": "UPET 0.3.1, and the DFT code"}, "notes": ["The remaining notes are on the crystal's structure and ground state.", "A real form can lie above another if it is made at high pressure or temperature. DFT can also misrank two forms, as r²SCAN puts rutile above anatase, and hcp Co above bcc."], "caution": "The crystal's structure or ground state is in some doubt; see the notes after the results.", "structure": {"cell": {"a": 10.957, "b": 3.798, "c": 4.547}, "sites": [["Ge", "4c", 0.1242, 0.25, 0.1164], ["Se", "4c", 0.3518, 0.25, 0.9896]], "relaxed_in": "r²SCAN+rVV10", "starting_structure": "a measured one from the Crystallography Open Database"}, "ground_state": {"method": "r²SCAN+rVV10", "program": "dft", "energy_above_hull_meV_per_atom": 29, "magnetic_order": "none"}, "notes_on_the_results": {"notes": ["No barrier is given for interstitial Ge, since DFT didn't settle the saddle in 10 steps from the learned potential's structure. The search ran in the learned potential PET-MAD, in a supercell of 64 atoms that repeats every 11.8 Å, with the crystal's lattice held. The interstitial is made by adding Ge²⁺, against a uniform background charge. Ge has covalent bonds here, so a real interstitial may take a lower charge. As the potential relaxes it in this supercell, without DFT, the interstitial can rest in several forms. Form A is at (0.06, 0.75, 0.05), with 2 Se at 2.75 Å and 3 Ge at 2.54 to 2.58 Å. Form B, which is 0.10 eV higher, is a pair of Ge atoms 2.54 Å apart that share one Ge site. Form C, which is 0.12 eV higher, is at (0.00, 0.66, 0.18), with 2 Se at 2.64 to 2.80 Å and 3 Ge at 2.50 to 2.75 Å. Form D, which is 0.23 eV higher, is a pair of Ge atoms 2.54 Å apart that share one Ge site. In r²SCAN+rVV10, form A is the lowest, and form B is 0.01 eV higher, form C is 0.08 eV higher and form D is 0.27 eV higher. Energies are counted from the interstitial's lowest form, and the potential's values, in the same supercell, are in brackets. Those, and the lengths of the hops, come from structures that the potential relaxed and DFT didn't. The interstitial's hops calculated in r²SCAN+rVV10 are one from form A to form B, of 1.08 Å along ⟨021⟩, with its saddle at 0.12 eV (0.21); one from form B to form B, in which 2 atoms move together, by 0.89 and 0.89 Å, at 0.20 eV (0.15). DFT's steps broke off before they had settled the saddle at 0.20 eV, so that energy is only the last step's, and is no result. The potential's own energies, on structures that it relaxed and DFT didn't, give 0.21 eV in this supercell. Taken as they stand, DFT's give a path along b at 0.20 eV. That figure comes from a run that broke down, so it is no result. As the potential relaxes it, form C has equivalent places 0.7 Å apart, which the search counts as one. No saddle was sought for the step between them, so if the path needs that step, the barrier may be higher. In the supercell the potential has 0.15 eV for the saddle that limits its own easiest path, and on the same structures, with no atom moved, a second potential, PET-OMat, has 0.07 eV.", "The remaining notes are on the crystal's structure and ground state.", "The crystal lies 29 meV per atom above another structure of this formula, one from Alexandria in space group R-3m.", "At its size, the gap in r²SCAN+rVV10 is typically 20 to 40% too narrow, by our tests, and can be under half the real one."]}, "run_times": {"this_calculation": ["The learned potential PET-MAD, relaxations and nudged elastic bands for an interstitial's hops (65 atoms, at least 7 paths, minima and saddles relaxed again with 321 atoms): 24 min on 16 vCPUs (AMD EPYC).", "The learned potential PET-MAD, finite-difference Hessian to precondition DFT's steps, 6 runs (65 atoms): 44 to 49 s each on 4 vCPUs (AMD EPYC), summing to 4.6 min.", "r²SCAN+rVV10 single point, 28 runs (65 atoms, 1 k-point, charged cell): 25 s to 2.1 min each on 4 vCPUs, summing to 34 min.", "Together these used 9.0 vCPU-hours."]}}